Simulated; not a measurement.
{"formula": "Li5CrBr4Cl4", "space_group": "Cmmm", "property": "magnetocrystalline anisotropy and orbital moments", "method": {"name": "r²SCAN with spin–orbit coupling, in the projected form, by second variation", "program": "dft", "known_error": "On insulators with first-row d³ or high-spin d⁵ ions in our tests, it missed the measured anisotropy by up to 0.35 meV per magnetic atom. On eight of those in the DFT code, second variation missed by up to 0.13 meV, which was half of that crystal's measured value, and gave the wrong sign for one with a tiny anisotropy. r²SCAN has no unique form for spins that can tilt. On 60 random magnets with small cells, in the DFT code but with older PAW data and coarser k-meshes, the spin–orbit part in its multicollinear form, which we trust less, differed from the projected form's by a median of 21%, and had the other sign for 6. In the projected form, second variation came within 10% of self-consistent runs for 56 of the 58 of those that had both."}, "notes": ["These values belong to the calculated collinear order, which may well not be the real one, and another order would have others.", "In the calculated order, spins are opposed in half of the Cr–Cr pairs at 6.50 Å and in all at 7.32 Å. The real crystal's pattern can be another.", "Spin–orbit coupling is added to the collinear state by second variation. In r²SCAN the spin moments within atomic spheres are Cr ±2.76 μB. This calculation leaves out the U, so its moments and gap differ from the ground state's. Without spin–orbit coupling, and on a rough k-mesh, the gap is about 2.5 eV.", "The anisotropy is for 0 K, and includes the dipolar energy. We haven't tested the orbital moments against measurements.", "The remaining notes are on the crystal's structure and ground state.", "In our tests on five chlorides and bromides, the gap in r²SCAN with a U was up to 1.5 eV too narrow.", "r²SCAN+U can choose the wrong magnetic order, or give one to a crystal that really has none."], "caution": "Some of these results are doubtful; see the notes after them.", "values": {"anisotropy_constant_MJ_per_m3": 0.077, "anisotropy_energy_meV_per_magnetic_atom": 0.14, "easy_axis": "[0.05 1 0]", "hard_axis": "[1 −0.02 0]", "direction_is_clear_of_the_known_error": false, "orbital_moments_μB": {"spins along [0.05 1 0]": {"Cr": 0.02, "Br": 0.004}, "spins along c": {"Cr": -0.003, "Br": 0.002}}}, "structure": {"cell": {"a": 7.316, "b": 10.748, "c": 7.415}, "sites": [["Li", "2a", 0, 0, 0], ["Li", "8m", 0.25, 0.25, 0.2288], ["Cr", "2d", 0, 0, 0.5], ["Br", "8o", 0.2466, 0, 0.263], ["Cl", "4i", 0, 0.241, 0], ["Cl", "4j", 0, 0.2214, 0.5]], "relaxed_in": "r²SCAN+U (U = 1 eV on Cr)", "starting_structure": "a calculated one, made by putting other elements into a structure from the Materials Project or the Crystallography Open Database and relaxing it with the learned potential PET-OMat"}, "ground_state": {"method": "r²SCAN+U", "program": "dft", "energy_above_hull_meV_per_atom": 12, "magnetic_order": "antiferromagnetic"}, "notes_on_the_results": {"notes": ["The easiest direction comes out as [0.05 1 0]. Spins along c cost 0.140 meV per magnetic atom more, and along [1 −0.02 0], the hardest, 0.153. The barrier between the first two is K = 0.077 MJ/m³. In our tests on insulators semilocal functionals have missed by as much as this K, so which direction is easiest is in some doubt. The order has less symmetry than the crystal, and this is for the domain whose spins are reversed by the shortest step along [1 −1 0] and kept by that along [110].", "In meV per magnetic atom, the energy along c less that along [0.05 1 0] is made of +0.137 from spin–orbit coupling in second variation and +0.004 from the dipolar fields between the atoms (without a sample's shape). Half the change in each element's spin–orbit energy is Li +0.000, Cr −0.067, Br +0.204, Cl −0.008. That splits what two elements cause together equally between them, and would add up to the first part if second order were exact.", "Orbital moments are means over a site's atoms, projected on orthogonalised (Löwdin) atomic orbitals, in second variation, and positive where parallel to the atom's spin.", "The dipolar part is summed over the spin density of the run without spin–orbit coupling. It leaves out each atom's field on itself, taking an atom to be all the points that lie nearest to it. With touching spheres as the atoms, it would be +0.002 meV per magnetic atom, in place of +0.004.", "In its projected form, r²SCAN sees the spin density only along the direction that is being tested, so a tilt of the spins away from that direction has no exchange field.", "The finest k-mesh has 192 points, with a smearing of 0.05 eV. The directions are compared by their free energies at that smearing. The PAW data and the cutoff, of 528 eV, are the defaults of the DFT code."]}, "run_times": {"this_property": ["r²SCAN single point (28 atoms, 24 k-points, spin-polarised): 25 s on 8 vCPUs (Intel Xeon).", "NumPy and SciPy, dipolar sum over the spin density: 22 s on 8 vCPUs (Intel Xeon).", "r²SCAN single point with force-theorem magnetic anisotropy, continued from the converged state, 2 runs (28 atoms, 24 k-points, spin-polarised): 99 s and 4.7 min (192-point k-mesh for the non-self-consistent bands) on 8 vCPUs (Intel Xeon).", "Together these used 57 vCPU-minutes."]}}